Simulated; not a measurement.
{"formula": "CH4BaN6O4", "space_group": "P-1", "property": "relaxed structure and formation energy", "method": {"name": "r²SCAN+rVV10", "program": "dft", "known_error": "On molecular and organic crystals with hydrogen in our tests, none with a Hubbard U, it put 14 formation energies 0.1 eV per atom below their measured enthalpies, and made volumes 5% too small, on average. Its competing phases and elements may have used any of our builds. Put on one zero, their energies agreed within 0.13 meV per atom in nine of ten, but about one magnetic run in fifty ended in another state."}, "notes": ["The hull is built from a list of measured and predicted phases of these elements, in the same method. Most of those were relaxed by a learned potential and then loosely by DFT, which in a few left the potential's cell as it was.", "The formation energy leaves out zero-point energy, which matters with so much hydrogen.", "An organic compound can lie far above the hull and still keep, since its bonds change only over high barriers.", "The groups are judged by their atoms' distances, and leave out bonds to metals.", "A label such as O1 counts that element's sites, in the structure's order.", "The formation energy is relative to bcc Ba, graphite, O₂ molecules, N₂ molecules and H₂ molecules.", "Our list of phases has no other structure of this formula, so none was compared.", "The gap in r²SCAN+rVV10 is typically 20 to 30% too narrow, by our tests."], "values": {"formation_energy_eV_per_atom": -0.697, "energy_above_hull_meV_per_atom": 362, "cohesive_energy_eV_per_atom": 4.41, "band_gap_eV": 3.39, "gap_is_direct": true, "least_direct_gap_eV": 3.39, "density_g_per_cm3": 3.02, "volume_Å3_per_atom": 10.36, "magnetic_order": "none", "covalent_groups_of_non_metals_per_formula_unit": {"CN6O2": 1, "H2O": 2}, "dimensions_of_bonding": 3, "is_polar": false, "nearest_neighbours_Å": {"O–H": 0.97, "O–N": 1.26, "N–N": 1.3, "C–N": 1.34, "Ba–O": 2.74}, "neighbours": {"Ba": "6 O at 2.74 to 3.05 Å and 4 N at 2.89 to 3.10 Å [1 more N at 3.45 Å]", "C": "3 N (2 at 1.34 and 1 at 1.38 Å)", "O1 and O2": "2 H at 0.97 to 0.99 Å (104 to 106° apart) and 2 Ba at 2.74 to 2.87 Å (Ba–O–Ba 106 to 112°)", "O3 and O4": "1 N at 1.26 to 1.27 Å and 1 Ba at 2.89 to 3.05 Å", "N1 and N2": "1 N at 1.30 to 1.34 Å, 1 C at 1.34 to 1.38 Å (N–N–C 105 to 118°) and 1 Ba at 2.89 to 3.10 Å", "N3 and N6": "2 N at 1.31 to 1.34 Å (109 to 110° apart) and 1 Ba at 2.97 to 2.99 Å", "N4": "2 O at 1.26 and 1.27 Å and 1 N at 1.30 Å", "N5": "1 N at 1.34 Å and 1 C at 1.34 Å (N–N–C 105°)", "H1 and H3": "1 O at 0.97 to 0.98 Å, facing 1 O at 1.77 to 1.85 Å (O–H···O 171 to 173°)", "H2 and H4": "1 O at 0.98 to 0.99 Å, facing 1 N at 1.79 to 1.86 Å (O–H···N 157 to 166°)"}, "lowest_mixture_of_other_formulas": [{"formula": "N2", "space_group": "P4_2/mnm", "share_of_atoms": 0.333, "formation_energy_eV_per_atom": -0.047, "structure_is_from": "the Materials Project"}, {"formula": "BaCO3", "space_group": "Pnma", "share_of_atoms": 0.312, "formation_energy_eV_per_atom": -2.494, "structure_is_from": "the Materials Project"}, {"formula": "NH3·H2O", "space_group": "Pbca", "share_of_atoms": 0.292, "formation_energy_eV_per_atom": -0.675}, {"formula": "H2O", "space_group": "R-3", "share_of_atoms": 0.062, "formation_energy_eV_per_atom": -1.067, "structure_is_from": "the Materials Project"}], "energy_above_that_mixture_meV_per_atom": 362}, "structure": {"cell": {"a": 6.569, "b": 7.137, "c": 8.177, "alpha": 103.29, "beta": 98.14, "gamma": 113.06}, "sites": [["Ba", "2i", 0.1592, 0.1315, 0.2986], ["C", "2i", 0.2481, 0.4778, 0.9305], ["O", "2i", 0.2148, 0.9307, 0.5551], ["O", "2i", 0.2217, 0.9846, 0.961], ["O", "2i", 0.2279, 0.5694, 0.3581], ["O", "2i", 0.3466, 0.801, 0.2169], ["N", "2i", 0.1771, 0.3079, 0.7876], ["N", "2i", 0.2003, 0.4431, 0.0825], ["N", "2i", 0.2606, 0.3893, 0.6667], ["N", "2i", 0.2606, 0.6088, 0.2173], ["N", "2i", 0.3699, 0.6597, 0.898], ["N", "2i", 0.3754, 0.5979, 0.7318], ["H", "2i", 0.2256, 0.7995, 0.496], ["H", "2i", 0.2668, 0.8683, 0.9566], ["H", "2i", 0.3611, 0.0222, 0.6411], ["H", "2i", 0.3674, 0.1109, 0.9795]], "relaxed_in": "r²SCAN+rVV10", "before_relaxation": {"source": "a calculated one from the Materials Cloud three-dimensional crystals database, as copied in the data set Massive Atomic Diversity", "space_group": "P-1", "cell": {"a": 6.718, "b": 7.131, "c": 8.139, "alpha": 103.26, "beta": 97.5, "gamma": 113.8}, "sites": [["Ba", "2i", 0.1466, 0.1321, 0.2973], ["C", "2i", 0.2507, 0.4815, 0.9334], ["O", "2i", 0.2155, 0.9343, 0.5526], ["O", "2i", 0.2224, 0.9837, 0.9639], ["O", "2i", 0.2242, 0.5757, 0.3617], ["O", "2i", 0.3588, 0.8092, 0.2212], ["N", "2i", 0.1698, 0.3118, 0.7873], ["N", "2i", 0.1971, 0.4486, 0.0849], ["N", "2i", 0.2627, 0.3909, 0.6679], ["N", "2i", 0.2627, 0.6155, 0.2209], ["N", "2i", 0.3881, 0.6619, 0.9027], ["N", "2i", 0.3932, 0.5984, 0.736], ["H", "2i", 0.2243, 0.8003, 0.4898], ["H", "2i", 0.2666, 0.8671, 0.9639], ["H", "2i", 0.3638, 0.0269, 0.6369], ["H", "2i", 0.3715, 0.1148, 0.9877]]}}, "notes_on_the_results": {"notes": ["DFT reaches this structure both by itself and after a learned potential has taken the relaxation's first steps. No distortion of lower symmetry was looked for, except any that an order of spins or orbitals brings, so the crystal may be unstable against one.", "Through its 6 O, Ba shares edges with 2 Ba. That count leaves out C and N.", "No moments survive from a start with parallel spins.", "The band gap is direct, at the zone-boundary point k = (0.5, 0, 0). Here k is in the reciprocal axes of the conventional cell."]}, "run_times": {"relaxation_and_ground_state": ["The learned potential PET-MAD, first guess at the structure, which DFT may not use (32 atoms): 16 s on 4 vCPUs (AMD EPYC).", "r²SCAN+rVV10 single point, 3 runs (32 atoms): from 11 s (36 k-points, spin-polarised) to 16 s (140 k-points) on 16 vCPUs (AMD EPYC), summing to 38 s.", "r²SCAN+rVV10 relaxation, 2 runs (32 atoms): 14 s (18 k-points, 9 steps) and 28 s (36 k-points, 13 steps) on 16 vCPUs.", "r²SCAN+rVV10 single point with band energies, 3 runs (32 atoms, 36 k-points): from 11 s (bands at 38 k-points) to 14 s (bands at 129 k-points) on 16 vCPUs (AMD EPYC), summing to 36 s.", "Together these used 32 vCPU-minutes."]}}